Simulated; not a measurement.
{"formula": "K2Cd3Ge2S8", "space_group": "C2", "property": "orbital make-up of the electronic states", "method": {"name": "r²SCAN+rVV10, with Löwdin's projections of the states", "program": "our DFT code", "known_error": "In our tests on 61 crystals, our DFT code and VASP agreed within 0.05 eV on a centre and 1 point on a share nine times in ten, but another choice of orbitals often changes a share by 10 to 60% of itself, and typically moves a centre by 0.1 eV, or by 0.3 for an early metal's d and 0.7 for a metal's p."}, "notes": ["Our DFT code projects the states on free atoms' orbitals, made orthogonal by Löwdin's method, and our own script averages over energy, so counts and shares are approximate.", "A shell's centre is the mean energy of the middle 80% of its filled states, over all its element's atoms, and its marks are the means around their 10% and 90% points. Its count includes its share of the bonds, so a formally empty shell has one too.", "In our tests against measurement (in arXiv:1505.05245 and arXiv:2007.11150), r²SCAN put the d states of Zn and Cd 1.6 to 3.2 eV too high.", "Energies are from the valence-band top, and states are counted down to −17 eV. A shell may have gaps between its marks, so its centre is a mean and needn't be a level. Weight in a distant band can pull a mark far out, and the centre too.", "The shares of the highest filled and the lowest empty state are means over any states that are degenerate with them. Those within 0.3 eV can differ, since a flatter band nearby can outweigh that state.", "The remaining notes are on the crystal's structure and ground state.", "The gap in r²SCAN+rVV10 is typically 20 to 30% too narrow, by our tests."], "caution": "Some of these results are doubtful; see the notes after them.", "values": {"filled_shells": {"K 3p": {"electrons_per_atom": 6.0, "centre_eV": -12.47, "lower_mark_eV": -12.7, "upper_mark_eV": -11.9}, "Cd 4d": {"electrons_per_atom": 10.0, "centre_eV": -7.78, "lower_mark_eV": -8.0, "upper_mark_eV": -7.4}, "Ge 4s": {"electrons_per_atom": 1.2, "centre_eV": -9.92, "lower_mark_eV": -13.8, "upper_mark_eV": -6.4}, "Ge 4p": {"electrons_per_atom": 2.2, "centre_eV": null, "lower_mark_eV": null, "upper_mark_eV": -2.5}, "S 3p": {"electrons_per_atom": 4.9, "centre_eV": -1.91, "lower_mark_eV": -4.9, "upper_mark_eV": -0.5}}, "shares_within_0.3_eV_of_the_valence_band_top_percent": {"S 3p": 93, "Cd 4d": 3, "the rest": 3}, "shares_within_0.3_eV_of_the_conduction_band_bottom_percent": {"S 3p": 21, "Ge 4s": 3, "Ge 4p": 2, "Cd 4d": 1, "the rest": 73}, "shares_of_the_highest_filled_state_percent": {"S 3p": 91, "Cd 4d": 5, "the rest": 4}, "shares_of_the_lowest_empty_state_percent": {"S 3p": 18, "Ge 4s": 3, "Ge 4p": 1, "Cd 4d": 1, "the rest": 76}}, "structure": {"cell": {"a": 9.34, "b": 8.356, "c": 9.532, "beta": 92.57}, "sites": [["K", "4c", 0.2204, 0, 0.7202], ["Cd", "2a", 0, 0.2677, 0], ["Cd", "2a", 0, 0.732, 0], ["Cd", "2b", 0, 0.666, 0.5], ["Ge", "4c", 0.2378, 0.479, 0.7598], ["S", "4c", 0.0347, 0.3463, 0.749], ["S", "4c", 0.0682, 0.8244, 0.2482], ["S", "4c", 0.2458, 0.1077, 0.0357], ["S", "4c", 0.2505, 0.6415, 0.5781]], "relaxed_in": "r²SCAN+rVV10", "starting_structure": "a calculated one from the Open Quantum Materials Database"}, "ground_state": {"method": "r²SCAN+rVV10", "program": "our DFT code", "energy_above_hull_meV_per_atom": 21, "magnetic_order": "none"}, "notes_on_the_results": {"notes": ["Part of Ge 4p lies far down, among the s bands, which pull its lower mark down to −12.3 eV, and can pull its centre too, which comes out at −6.18 eV, so neither is given as a value.", "The highest energy at which K 3p holds most of the states is −12.41 eV, and the next band begins 0.05 eV above that.", "The rest of the states lies in shells that aren't named, such as most elements' outer s, or in no orbital, as between the atoms. At the conduction-band bottom it is so large that the named shells are a poor description. Most metals' empty p shells aren't projected on, so their neighbours' counts and shares take in part of that weight."]}, "run_times": {"this_property": ["Our DFT code, r²SCAN+rVV10 single point with density of states (15 atoms, 48 k-points, 486-point k-mesh for the density of states): 35 s on 16 vCPUs (AMD EPYC)."]}}